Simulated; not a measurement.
{"formula": "CaIrP", "space_group": "I4_1md", "property": "Bader charges", "method": {"name": "r²SCAN, with Bader's analysis of the density", "program": "our DFT code", "known_error": "In our tests on over 100 crystals, our DFT code's and VASP's mean charges of an element differed by 0.01 e in the median, and by about 0.3 e at most, in perchlorates, where our DFT code's match a calculation with all the electrons."}, "notes": ["A Bader charge is not an oxidation state: in a salt it's usually smaller, and in an alloy it also counts how the atoms share the space.", "Our own script averages the atoms' charges, and gives any maximum of the density on a bond between two like atoms of a non-metal or metalloid to those atoms.", "Electrons between the atoms, as in an electride, count as an atom's unless the density has a maximum there.", "The values leave out spin–orbit coupling."], "structure": {"cell": {"a": 4.162, "c": 13.241}, "sites": [["Ca", "4a", 0, 0, 0], ["Ir", "4a", 0, 0, 0.413], ["P", "4a", 0, 0, 0.585]], "relaxed_in": "r²SCAN", "starting_structure": "a calculated one, made by putting other elements into a structure from the Materials Project or the Crystallography Open Database and relaxing it with the learned potential PET-OMat"}, "values": {"mean_charges_e": {"Ca": 1.43, "Ir": -0.93, "P": -0.5}, "mean_basin_volumes_Å3": {"Ca": 12.7, "Ir": 24.9, "P": 19.8}}, "ground_state": {"method": "r²SCAN", "program": "our DFT code", "energy_above_hull_meV_per_atom": 62, "magnetic_order": "none"}, "notes_on_the_results": {"notes": ["The remaining notes are on the crystal's structure and ground state.", "The crystal lies 62 meV per atom above another structure of this formula, one built by analogy with a form of SrIrP, in space group P2_13."]}, "run_times": {"this_property": ["Our DFT code, r²SCAN single point with Bader charges (6 atoms, 800 k-points): 19 s on 4 vCPUs (Intel Xeon)."]}}